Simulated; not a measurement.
{"formula": "CuCr2Se4", "space_group": "Fd-3m", "property": "Bader charges", "method": {"name": "r²SCAN, with Bader's analysis of the density", "program": "our DFT code", "known_error": "In our tests on over 100 crystals, our DFT code's and VASP's mean charges of an element differed by 0.01 e in the median, and by about 0.3 e at most, in perchlorates, where our DFT code's match a calculation with all the electrons."}, "notes": ["A Bader charge is not an oxidation state: in a salt it's usually smaller, and in an alloy it also counts how the atoms share the space.", "Our own script averages the atoms' charges, and gives any maximum of the density on a bond between two like atoms of a non-metal or metalloid to those atoms.", "Electrons between the atoms, as in an electride, count as an atom's unless the density has a maximum there.", "The remaining notes are on the crystal's structure and ground state.", "Without a U, r²SCAN can turn an insulating sulfide or selenide with moments into a metal, as r²SCAN did GaV₄S₈ in our tests, though most such metals had no gap in HSE06 either.", "r²SCAN can give a metal moments that are too large, or that the real one lacks, and can choose the wrong order."], "values": {"mean_charges_e": {"Cu": 0.5, "Cr": 1.24, "Se": -0.74}, "mean_basin_volumes_Å3": {"Cu": 14.8, "Cr": 10.6, "Se": 25.9}}, "structure": {"origin_choice": 2, "cell": {"a": 10.375}, "sites": [["Cu", "8a", 0.125, 0.125, 0.125], ["Cr", "16d", 0.5, 0.5, 0.5], ["Se", "32e", 0.2571, 0.2571, 0.2571]], "relaxed_in": "r²SCAN", "starting_structure": "a measured one from the Crystallography Open Database"}, "ground_state": {"method": "r²SCAN", "program": "our DFT code", "energy_above_hull_meV_per_atom": 0, "magnetic_order": "ferromagnetic"}, "run_times": {"this_property": ["Our DFT code, r²SCAN single point with Bader charges (14 atoms, 7×7×7 k-mesh, spin-polarised): 66 s on 4 vCPUs (AMD EPYC)."]}}